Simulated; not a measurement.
{"formula": "CsVF4", "space_group": "P2/c", "property": "electronic permittivity and Born charges", "method": {"name": "HSE06 perturbation theory, with the ions held, on the structure from r²SCAN+U (U = 1 eV on V), in its magnetic order", "program": "dft", "known_error": "In our tests of HSE06 on 15 magnetic insulators, beside four in which it gave no value or didn't finish, the electronic permittivity was typically 6% from the measured one, and no crystal's mean error was much over 10%, except in two compounds of Eu, whose values were 20 and 51% too high."}, "notes": ["The indices and the reflectance, at normal incidence, hold well below the gap and above the vibrations, and the polarisability is by Clausius and Mossotti's relation. A single permittivity is a mean over directions, and the single index and the reflectance follow from the mean electronic permittivity. The principal indices are listed lowest first, and the birefringence is their spread.", "Tensors have x along a and y in the plane of a and b, and a Born tensor is that of the atom at its site's listed position, with a row for each direction of the field. An element's sites are numbered in the structure's order.", "The structure's stability wasn't tested in HSE06.", "The remaining notes are on the crystal's structure and ground state.", "In our tests on five chlorides and bromides, the gap in r²SCAN with a U was up to 1.5 eV too narrow. We have tested no fluoride, whose gap may be several eV too narrow.", "r²SCAN+U can choose the wrong magnetic order, or give one to a crystal that really has none.", "With a U, an order of the d orbitals can distort a crystal far more than it really does."], "caution": "The crystal's structure or ground state is in some doubt; see the notes after the results.", "structure": {"cell": {"a": 7.757, "b": 6.568, "c": 10.971, "beta": 134.73}, "sites": [["Cs", "2e", 0, 0.4513, 0.25], ["Cs", "2f", 0.5, 0.5194, 0.25], ["V", "2a", 0, 0, 0], ["V", "2d", 0.5, 0, 0], ["F", "4g", 0.014, 0.2845, 0.9848], ["F", "4g", 0.2066, 0.0284, 0.2451], ["F", "4g", 0.2952, 0.0439, 0.5402], ["F", "4g", 0.4552, 0.2841, 0.987]], "relaxed_in": "r²SCAN+U (U = 1 eV on V)", "starting_structure": "a calculated one from the Materials Project"}, "values": {"electronic_permittivity": 2.37, "refractive_index": 1.54, "principal_refractive_indices": [1.528, 1.535, 1.553], "birefringence": 0.025, "reflectance_below_the_gap": 0.045, "electronic_polarisability_Å3_per_formula_unit": 7.42, "electronic_permittivity_tensor": [[2.34, 0, -0.01], [0, 2.41, 0], [-0.01, 0, 2.35]], "born_charges_e": [{"site": "Cs1", "mean": 1.38, "tensor": [[1.35, 0, 0], [0, 1.46, 0], [-0.01, 0, 1.34]]}, {"site": "Cs2", "mean": 1.37, "tensor": [[1.34, 0, -0.01], [0, 1.39, 0], [0, 0, 1.39]]}, {"site": "V1", "mean": 3.51, "tensor": [[3.12, -0.07, 0.02], [0.04, 3.74, 0.06], [-0.27, 0.11, 3.66]]}, {"site": "V2", "mean": 3.51, "tensor": [[3.62, 0.13, -0.24], [0.03, 3.74, -0.02], [0.06, 0.05, 3.15]]}, {"site": "F1", "mean": -1.23, "tensor": [[-0.88, -0.14, 0.01], [-0.14, -1.88, 0.07], [0.03, 0.07, -0.93]]}, {"site": "F2", "mean": -1.22, "tensor": [[-0.63, 0.07, 0.03], [0.06, -0.7, -0.03], [0.03, -0.03, -2.33]]}, {"site": "F3", "mean": -1.21, "tensor": [[-2.28, 0.05, 0.04], [0.03, -0.72, -0.03], [0.03, -0.02, -0.64]]}, {"site": "F4", "mean": -1.23, "tensor": [[-0.94, 0.15, 0.04], [0.15, -1.88, 0.06], [0.01, 0.07, -0.87]]}]}, "ground_state": {"method": "r²SCAN+U", "program": "dft", "energy_above_hull_meV_per_atom": 0, "magnetic_order": "antiferromagnetic", "kind_of_order_is_decided_in_this_method": false}, "notes_on_the_results": {"notes": ["The remaining notes are on the crystal's structure and ground state.", "The crystal's structure is within 0.1 Å of space group Pmmn.", "The crystal's relaxation began in space group Pmmn with 24 atoms in the primitive cell, and didn't keep that symmetry.", "The magnetic order is undecided, since the lowest states are too close to rank with confidence."]}, "run_times": {"this_property": ["HSE06 single point (48 atoms, 6 k-points, spin-polarised): 2.1 h on 16 vCPUs (AMD EPYC).", "HSE06 DFPT permittivity and Born charges with their ground state (48 atoms, 6 k-points, further k-points of its own for the field's response, spin-polarised): 20 min on 32 vCPUs (AMD EPYC).", "Together these used 44 vCPU-hours."]}}